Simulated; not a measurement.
{"step": "RuOF4* + Si(CH3)3* → RuOF3* + SiF(CH3)3*", "face": "Ru(0001)", "about": "Part of a network of reactions for the thermal atomic layer deposition of Ru on itself. The slab was cut from the crystal at rev-vdW-DF2's lattice (a = 2.711, c = 4.276 Å), and is 6.4 Å thick, with its lowest 50% of atoms held. In rev-vdW-DF2's tests of this slab with Cl, CO and an adatom, a finer k-mesh than the energies' moved an energy of adsorption by up to 0.01 eV (0.5%), a wider cell (where the site was the same) by 0.01 eV (0.6%), and more held layers by 0.07 eV (3.3%), where the percentages are of those energies' mean size.", "method": "Plane-wave PAW DFT in our DFT code. rev-vdW-DF2 made the structures and vibrations, from starts that learned potentials proposed, and r²SCAN+rVV10, optB88-vdW and RPBE are single points on those structures. optB88-vdW is close kin to rev-vdW-DF2, so their agreement shows little, and RPBE has no dispersion, so it binds large fragments too weakly. A star marks what is adsorbed. Each fragment is alone in its cell on a clean face, where a film that grows is crowded and rough. Energies are electronic, with no zero-point energy unless they say so. The slab is Ru100, with its lowest 50 atoms held, in a cell of 1.59 nm² by 25 Å, with a dipole correction. Its k-mesh is 2×2 shifted for structures and 3×3 shifted for energies, which are extrapolated from a Gaussian smearing of 0.2 eV. Each energy had a search for lower electronic states. rev-vdW-DF2's also tested for a magnet, and the other methods have spin only where it found one. Wavenumbers are with the slab held still, so by the reduced mass the stretch of a bond to one of its atoms is too low, by up to about half where that atom is much the lighter. Reactants and products are each at their lowest found, and apart, from runs that aren't among those timed here. For a metal complex that any cycle doses, a whole silane, H2, O2, O3 and N2O, that is only among the forms in which it lands from the gas. Atoms count as bonded within 1.22 times the sum of their covalent radii plus 0.1 Å, and hollows of different stacking aren't told apart.", "search": "The learned potential PET-MAD began 36 scans and 80 guesses with the bonds half made, and refined the lowest, which it also tried at 24 other places. Another learned potential climbed from 32 copies of the lowest tops. DFT tried 2 of the lowest paths, and a lower one may exist. Moves between sites and conformers are taken to be faster than the step. One calculator jumped between all these structures, which is the likely cause of any warning on its trajectory's energy.", "known_errors": ["Against 15 barriers of small molecules on Ru, Rh, Ir and NiAl, derived from measurements (three are those of functionals that match molecular beams, one of them RPBE), the mean absolute error was 0.41 eV (46% of the mean size) in rev-vdW-DF2, 0.50 (55%) in r²SCAN+rVV10, 0.35 (39%) in optB88-vdW and 0.16 (18%) in RPBE. On average rev-vdW-DF2 put the 7 from the gas 0.56 eV (77%) too low, the 5 splittings on the surface 0.29 eV (31%) too low and the 3 recombinations 0.28 eV (22%) too high. In rev-vdW-DF2, 29 differences between them of over 0.2 eV (0.87 on average) were 58% off, and 86% had the right sign. So rev-vdW-DF2 missed our pass mark (0.2 eV and 25%, with differences under 50% off and 85% right in sign). RPBE met it. Trends between faces are barely tested. No measured case had a halogen, a precursor or a large ligand, or was on Mo or a silicide.", "In all 26 whole reactions that were checked against tabulated enthalpies (of metal halides, carbonyls and RuO₄), all four methods put the way from the gaseous precursor to the film too far uphill, by a mean 1.6 to 1.9 eV a molecule (47% to 57% of the mean size). Their spread doesn't show this error, and how it's shared among the steps is unknown.", "A random 162 steps were searched again on PET-MAD alone, about three times as hard and from another seed. In rev-vdW-DF2 its top was over 0.1 eV lower (about 14% of a typical barrier) in 24, and that much higher in 11. Only 10 of the lower ones were converged saddles that lead to the products, and those were at most 0.5 eV lower.", "As a test of the program alone, VASP made r²SCAN+rVV10 single points on the same structures for 1099 steps of smaller fragments without spin. Its barriers differed from our DFT code's by a mean 0.004 eV (0.6% of their mean size), and by at most 0.03."], "outcome": "On the lowest proposed path DFT found no saddle, and its start relaxed straight to the products. The top is no stationary point: DFT relaxed it with its reacting coordinates held where PET-MAD's path was highest, and with springs on any other bond within the adsorbate that was about to part.", "top_above_the_reactants_eV": {"rev-vdW-DF2": 0.23, "r²SCAN+rVV10": 0.27, "optB88-vdW": 0.18, "RPBE": 0.45, "range": "0.27 eV, 96% of their mean size (0.09 eV without RPBE)"}, "reaction_energy_eV": {"rev-vdW-DF2": -0.67, "r²SCAN+rVV10": -0.52, "optB88-vdW": -0.91, "RPBE": -1.5, "range": "0.98 eV, 109% of their mean size (0.39 eV without RPBE)", "signs": "agree"}, "rates": {"about": "By transition-state theory, at kT/h over the highest in free energy of the top and the two sides, with no tunnelling, diffusion or count of equivalent paths. Where two fragments meet, a constant is per site, and is to be multiplied by both coverages. The adsorbate's atoms vibrate harmonically on a rigid slab, with imaginary modes and those under 50 cm⁻¹ raised to that, which understates the entropy of what is loosely bound.", "°C": [200, 300, 400], "forward": {"rev-vdW-DF2_zero_point_change_to_the_top_eV": -0.01, "rev-vdW-DF2_prefactor_over_the_top_at_300_°C_per_s": "7.6e+12", "log10_rate_constant_per_s": {"rev-vdW-DF2": [10.6, 11.0, 11.3], "r²SCAN+rVV10": [10.1, 10.6, 11.0], "optB88-vdW": [11.1, 11.4, 11.7], "RPBE": [8.2, 9.1, 9.7], "range": [2.9, 2.3, 2.0], "range_without_RPBE": [1.0, 0.8, 0.7]}}, "backward": {"rev-vdW-DF2_zero_point_change_to_the_top_eV": -0.07, "rev-vdW-DF2_prefactor_over_the_top_at_300_°C_per_s": "3.8e+10", "log10_rate_constant_per_s": {"rev-vdW-DF2": [1.8, 3.3, 4.4], "r²SCAN+rVV10": [2.9, 4.2, 5.2], "optB88-vdW": [-0.2, 1.7, 3.0], "RPBE": [-9.4, -5.9, -3.5], "range": [12.3, 10.1, 8.7], "range_without_RPBE": [3.1, 2.5, 2.2]}}}, "in_rev-vdW-DF2": {"apart": {"RuOF4*": "Ru to 3 Ru; F to 1 Ru (×3); O to 2 Ru", "Si(CH3)3*": "C to 1 Ru (×2); Si to 3 Ru", "RuOF3*": "Ru to 2 Ru; F to 1 Ru (×2); O to 1 Ru", "SiF(CH3)3*": "no bond to the slab"}, "along_the_path": {"top": {"eV_against_the_top_on_the_structures_mesh": 0.0, "parting_Ru1–F5_Å": 2.05, "forming_F5–Si11_Å": 2.53, "bonded": "Ru to 3 Ru; F to 1 Ru (×3); O to 2 Ru; Si to 2 Ru; C to 1 Ru"}, "after": {"eV_against_the_top_on_the_structures_mesh": -1.39, "parting_Ru1–F5_Å": 3.26, "forming_F5–Si11_Å": 1.7, "bonded": "Ru to 3 Ru; F to 1 Ru (×2); F to 3 Ru; O to 2 Ru; Si to 3 Ru; C to 2 Ru; H to 1 Ru"}}, "at_the_top": {"bonds_to_the_slab_Å": {"Ru1–Ru(s)": [2.5, 2.65, 2.66], "F3–Ru(s)": [2.12], "F4–Ru(s)": [2.1], "F5–Ru(s)": [2.26], "O6–Ru(s)": [2.03, 2.1], "Si11–Ru(s)": [2.38, 2.53], "C12–Ru(s)": [2.26]}, "own_bonds_Å": {"Ru1–F2": 1.91, "Ru1–F3": 2.07, "Ru1–F4": 2.0, "Ru1–F5": 2.05, "Ru1–O6": 2.01, "C7–Si11": 1.89, "Si11–C12": 2.29, "Si11–C16": 1.89}, "bader_charge_e": -1.5, "bader_charges_e": {"Ru1": 1.39, "F2": -0.56, "F3": -0.62, "F4": -0.59, "F5": -0.65, "O6": -0.85, "C7": -0.72, "Si11": 1.96, "C12": -0.4, "C16": -0.72}, "work_function_eV": {"clean": 5.29, "with_it": 5.42}, "d_band_centre_of_the_bonded_atoms_when_clean_eV": -1.46, "largest_move_of_a_slab_atom_Å": 0.15, "wavenumbers_cm-1": "142i 42 73 81 96 115 123 137 138 142 148 165 169 172 190 213 230 241 280 284 291 298 310 339 375 392 408 427 475 482 572 619 631 667 681 718 746 774 815 1202 1233 1253 1330 1357 1375 1386 1393 1404 2667 2834 2863 2917 2950 2966 2987 3027 3030", "structure_Å": "Ru1 0.00 0.00 2.01; F2 -0.17 -0.11 3.91; F3 0.70 1.94 2.16; F4 1.84 -0.78 2.13; F5 -1.86 0.86 2.11; O6 -0.74 -1.81 1.55; C7 -4.27 2.00 3.25; H8 -3.83 1.00 3.36; H9 -5.29 1.87 2.83; H10 -4.36 2.45 4.25; Si11 -3.16 3.03 2.12; C12 -4.56 4.83 2.17; H13 -5.58 4.48 2.40; H14 -4.02 4.78 3.14; H15 -4.57 5.94 2.04; C16 -1.67 3.67 3.10; H17 -1.16 2.81 3.57; H18 -1.97 4.39 3.88; H19 -0.91 4.18 2.47; Ru(s) -1.21 -0.68 -0.06; Ru(s) 0.26 1.80 0.09; Ru(s) 1.67 -0.64 0.04; Ru(s) -2.47 1.69 0.10; Ru(s) 0.23 -2.94 0.07; Ru(s) -3.88 4.13 0.14"}}, "notes": ["SiF(CH3)3* is taken as it lands from the gas, with no full bond from its Si to the slab. A form with one may be much lower, and may be the one in which it lands on another face.", "Whatever has over nine atoms other than H is in a wider cell than the rest. Each energy is taken against its own cell's clean slab.", "Past the top further bonds part, to give RuOF2* + SiF(CH3)2* + CH3* + F*, so the path doesn't end at the equation's products, and any backward rate follows only from detailed balance."], "run_times": ["a search for a fragment's poses with the learned potential PET-MAD (106 atoms): 1,761 s on 16 vCPUs (Intel Xeon).", "a search for a step's saddles with the learned potential PET-MAD (119 atoms): 6,862 s on 16 vCPUs (Intel Xeon).", "rev-vdW-DF2 search for a saddle and its ends in our DFT code, with the learned potential PET-MAD choosing the steps, 2 runs (119 atoms): 1,973 to 3,033 s each on 16 vCPUs (AMD EPYC).", "rev-vdW-DF2 relaxation of a slab in our DFT code (100 atoms): 82 s on 16 vCPUs (AMD EPYC).", "rev-vdW-DF2 single point on a slab in our DFT code, with a search for lower electronic states, 3 runs (100 to 119 atoms): 47 to 862 s each on 16 vCPUs (AMD EPYC).", "r²SCAN+rVV10 single point on a slab in our DFT code, with a search for lower electronic states, 2 runs (100 to 119 atoms): 266 to 1,187 s each on 16 vCPUs (AMD EPYC, Intel Xeon).", "optB88-vdW single point on a slab in our DFT code, with a search for lower electronic states, 2 runs (100 to 119 atoms): 78 to 172 s each on 16 vCPUs (AMD EPYC, Intel Xeon).", "RPBE single point on a slab in our DFT code, with a search for lower electronic states, 2 runs (100 to 119 atoms): 54 to 343 s each on 16 vCPUs (AMD EPYC, Intel Xeon).", "searches for saddles and their ends with a learned potential, and not DFT (119 atoms): 28 s on one shared H100.", "rev-vdW-DF2 force constants of an adsorbate by finite differences in our DFT code, 4 runs (119 atoms): 911 to 1,128 s each on 16 vCPUs (AMD EPYC)."]}